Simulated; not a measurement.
{"formula": "K3SmAs2S8", "space_group": "C2/c", "property": "electronic permittivity and Born charges", "method": {"name": "HSE06 perturbation theory, with the ions held, on the structure from r²SCAN+rVV10", "program": "our DFT code", "known_error": "In our tests of HSE06 on 19 crystals without moments, the electronic permittivity was typically 2% from the measured one, and at worst 35% too low, but no tested crystal had 4f in the core."}, "notes": ["The indices and the reflectance, at normal incidence, hold well below the gap and above the vibrations, and the polarisability is by Clausius and Mossotti's relation. A single permittivity is a mean over directions, and the single index and the reflectance follow from the mean electronic permittivity. The principal indices are listed lowest first, and the birefringence is their spread.", "Tensors have x along a and y in the plane of a and b, and a Born tensor is that of the atom at its site's listed position, with a row for each direction of the field. An element's sites are numbered in the structure's order.", "The structure's stability wasn't tested in HSE06.", "The remaining notes are on the crystal's structure and ground state.", "Sm is calculated as trivalent, with its 4f electrons held in the core, so their moment and levels are left out. Its PAW file is pslibrary's, regenerated with an added f projector that was set by agreement with VASP.", "Sm's empty 4f level may really lie below the conduction band, and narrow the gap.", "The gap in r²SCAN+rVV10 is typically 20 to 30% too narrow, by our tests."], "caution": "Some of these results are doubtful; see the notes after them.", "structure": {"cell": {"a": 10.365, "b": 18.595, "c": 8.753, "beta": 116.46}, "sites": [["K", "4a", 0, 0, 0], ["K", "4e", 0, 0.2362, 0.25], ["K", "4e", 0, 0.4957, 0.25], ["Sm", "4e", 0, 0.7435, 0.25], ["As", "8f", 0.219, 0.3785, 0.1047], ["S", "8f", 0.0118, 0.3576, 0.5161], ["S", "8f", 0.1833, 0.1755, 0.6488], ["S", "8f", 0.2005, 0.1714, 0.0618], ["S", "8f", 0.2456, 0.0085, 0.872]], "relaxed_in": "r²SCAN+rVV10", "starting_structure": "a measured one from the Crystallography Open Database"}, "values": {"electronic_permittivity": 3.89, "refractive_index": 1.97, "principal_refractive_indices": [1.85, 2.025, 2.036], "birefringence": 0.186, "reflectance_below_the_gap": 0.107, "electronic_polarisability_Å3_per_formula_unit": 44.2, "electronic_permittivity_tensor": [[3.69, 0, 0.35], [0, 4.1, 0], [0.35, 0, 3.88]], "born_charges_e": [{"site": "K1", "mean": 1.21, "tensor": [[1.29, 0.2, 0.1], [0.26, 1.17, -0.53], [0.2, -0.31, 1.18]]}, {"site": "K2", "mean": 1.37, "tensor": [[1.54, 0, -0.32], [0, 1.03, 0], [-0.33, 0, 1.53]]}, {"site": "K3", "mean": 1.21, "tensor": [[1.12, 0, -0.1], [0, 1.3, 0], [-0.15, 0, 1.22]]}, {"site": "Sm", "mean": 3.16, "tensor": [[2.89, 0, 1.04], [0, 3.28, 0], [1.04, 0, 3.32]]}, {"site": "As", "mean": 2.3, "tensor": [[1.8, -0.28, 0.49], [-0.04, 2.8, 0.04], [0.47, 0.03, 2.29]]}, {"site": "S1", "mean": -1.39, "tensor": [[-1.41, 0.12, -0.33], [-0.05, -1.35, 0.38], [-0.31, 0.53, -1.4]]}, {"site": "S2", "mean": -1.54, "tensor": [[-1.28, 0.5, -0.25], [0.36, -1.42, 0.31], [-0.17, 0.5, -1.91]]}, {"site": "S3", "mean": -1.52, "tensor": [[-1.59, 0.41, -0.17], [0.3, -1.36, -0.15], [-0.23, -0.14, -1.6]]}, {"site": "S4", "mean": -1.33, "tensor": [[-0.93, -0.03, -0.11], [-0.26, -2.06, -0.16], [-0.14, -0.19, -1.0]]}]}, "ground_state": {"method": "r²SCAN+rVV10", "program": "our DFT code", "energy_above_hull_meV_per_atom": 0, "magnetic_order_without_4f_moments": "none"}, "notes_on_the_results": {"notes": ["The field's k-mesh was a little too coarse. So HSE06's response is corrected by two thirds of the change that r²SCAN shows from that mesh to a converged one, since HSE06's electronic permittivity changed by about that share in our tests. Uncorrected, the mean electronic permittivity is 3.83."]}, "run_times": {"this_property": ["Our DFT code, HSE06 single point (28 atoms, 6 k-points): 4.6 min on 16 vCPUs (Intel Xeon).", "Our DFT code, HSE06 DFPT permittivity and Born charges with their ground state (28 atoms, 6 k-points): 42 min on 32 vCPUs (Intel Xeon).", "Our DFT code, r²SCAN DFPT permittivity and Born charges with their ground state, 2 runs (28 atoms): 2.5 min (6 k-points) and 4.9 min (3×3×3 k-mesh, 4×4×4 k-mesh for the field's response in a reduced basis) on 16 vCPUs.", "Together these used 26 vCPU-hours."]}}